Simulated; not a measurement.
{"formula": "Cr2Rh2N", "space_group": "R-3m", "property": "magnetocrystalline anisotropy and orbital moments", "method": {"name": "r²SCAN with spin–orbit coupling, in the projected form, by second variation, summed by tetrahedra, without the spins' canting", "program": "dft", "known_error": "On 20 ferromagnetic metals in our tests, given their measured structures and orders, it had the measured easy direction for 16 and the anisotropy constant within a factor of two for 10, but another order can reverse its sign. r²SCAN has no unique form for spins that can tilt. On 60 random magnets with small cells, in the DFT code but with smearing, older PAW data and coarser k-meshes, the spin–orbit part in its multicollinear form, which we trust less, differed from the projected form's by a median of 21%, and had the other sign for 6."}, "notes": ["The anisotropy is for 0 K, and includes the dipolar energy. We haven't tested the orbital moments against measurements.", "The remaining notes are on the crystal's structure and ground state.", "A non-collinear magnetic order, of which none was calculated, may be lower.", "r²SCAN can give a metal moments that are too large, or that the real one lacks, and can choose the wrong order."], "caution": "Some of these results are doubtful; see the notes after them.", "values": {"anisotropy_constant_MJ_per_m3": 0.22, "anisotropy_energy_meV_per_magnetic_atom": 0.04, "easy_axis": "[0.50 1 0.05]", "hard_axis": "[0.50 1 −0.17]", "direction_is_clear_of_the_k_point_error": true, "orbital_moments_μB": {"spins along [0.50 1 0.05]": {"Cr": 0.0, "Rh": 0.014}, "spins along a": {"Cr": 0.004, "Rh": 0.012}}}, "structure": {"cell": {"a": 2.736, "c": 26.636}, "sites": [["Cr", "6c", 0, 0, 0.3795], ["Rh", "6c", 0, 0, 0.1233], ["N", "3a", 0, 0, 0]], "relaxed_in": "r²SCAN", "starting_structure": "a calculated one, made by putting other elements into a structure from the Materials Project or the Crystallography Open Database and relaxing it with the learned potential PET-OMat"}, "ground_state": {"method": "r²SCAN", "program": "dft", "energy_above_hull_meV_per_atom": 134, "magnetic_order": "antiferromagnetic"}, "notes_on_the_results": {"notes": ["In the calculated order, spins are opposed in 2/3 of the Cr–Cr pairs at 2.74 Å and in 1/3 at 2.92 Å. The real crystal's pattern can be another.", "Spin–orbit coupling is added to the collinear state by second variation. In r²SCAN the spin moments within atomic spheres are Cr ±1.88, Rh ±0.08, N ±0.03 μB.", "The easiest direction is [0.50 1 0.05]. Spins along a cost 0.0396 meV per magnetic atom more, and along [0.50 1 −0.17], the hardest, 0.1396. The barrier between the first two is K = 0.221 MJ/m³, to within about 0.033 from the k-points and how they are summed. The order has less symmetry than the crystal, and this is for the domain whose spins are reversed by the shortest step along [110] and kept by that along a.", "In meV per magnetic atom, the energy along a less that along [0.50 1 0.05] is made of −0.0084 from spin–orbit coupling in second variation with smearing, +0.0119 from removing the smearing and +0.0361 from the dipolar fields between the atoms (without a sample's shape). Half the change in each element's spin–orbit energy is Cr −0.0117, Rh +0.0084, N +0.0006. That splits what two elements cause together equally between them, and would add up to the first part if second order were exact. Here the shares add up to −0.0027, which is far from it, so they are at best a rough guide to which element causes the anisotropy.", "Orbital moments are means over a site's atoms, projected on orthogonalised (Löwdin) atomic orbitals, in second variation, and positive where parallel to the atom's spin.", "The elements' parts nearly cancel, so second variation may be far off a self-consistent result.", "The dipolar part is summed over the spin density of the run without spin–orbit coupling. It leaves out each atom's field on itself, taking an atom to be all the points that lie nearest to it. With touching spheres as the atoms, it would be +0.0352 meV per magnetic atom, in place of +0.0361.", "In its projected form, r²SCAN sees the spin density only along the direction that is being tested, so a tilt of the spins away from that direction has no exchange field. Symmetry lets the spins cant when they lie along some of these directions. The projected form leaves out the energy of that canting, which can exceed the whole anisotropy, and reverse its sign.", "The finest k-mesh has 1,344 points. The directions' energies are summed on it by tetrahedra, which have no smearing but converge more slowly with the k-mesh. The density, the spin and orbital moments and the elements' shares have a Gaussian smearing of 0.1 eV. The PAW data and the cutoff, of 561 eV, are the defaults of the DFT code.", "The remaining notes are on the crystal's structure and ground state.", "In its magnetic order, a distortion strains the crystal by up to 0.6% and shifts atoms by up to 0.05 Å, which is averaged out in the structure that is given."]}, "run_times": {"this_property": ["r²SCAN single point (20 atoms, 168 k-points, spin-polarised): 42 s on 8 vCPUs (Intel Xeon).", "NumPy and SciPy, dipolar sum over the spin density: 6 s on 8 vCPUs (Intel Xeon).", "r²SCAN single point with force-theorem magnetic anisotropy, continued from the converged state (20 atoms, 168 k-points, 1,344-point k-mesh for the non-self-consistent bands, spin-polarised): 9.5 min on 8 vCPUs (Intel Xeon).", "Together these used 82 vCPU-minutes."]}}